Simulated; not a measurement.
{"formula": "CuAsS2", "space_group": "Pnma", "property": "spin–orbit splittings at the band edges", "method": {"name": "r²SCAN with spin–orbit coupling", "program": "dft", "known_error": "In our tests on 11 semiconductors with no atom heavier than tellurium, r²SCAN's split-off energies were typically 5% under the measured ones (in Carrier and Wei, arXiv:cond-mat/0403409), while its gaps are usually too narrow, and its spin splittings have had only one test against measurement (Sakano et al., arXiv:1205.3005)."}, "notes": ["The bands, and so the gap, were made self-consistent with spin–orbit coupling, with no atom moved.", "The crystal has an inversion, which with time reversal keeps every level twofold, so no band's spins are split.", "Coordinates of k are in the reciprocal axes of the conventional cell.", "The remaining notes are on the crystal's structure and ground state.", "r²SCAN+rVV10 puts Cu's and Ag's filled d levels too high, so such a compound's gap is typically 0.6 to 1.1 eV too narrow, and can close."], "structure": {"cell": {"a": 5.885, "b": 3.595, "c": 14.305}, "sites": [["Cu", "4c", 0.2448, 0.25, 0.1765], ["As", "4c", 0.2477, 0.25, 0.9298], ["S", "4c", 0.1208, 0.25, 0.5969], ["S", "4c", 0.3635, 0.25, 0.3265]], "relaxed_in": "r²SCAN+rVV10", "starting_structure": "a calculated one from the Alexandria database"}, "values": {"r²SCAN_gap_without_the_coupling_eV": 0.5, "r²SCAN_gap_with_the_coupling_eV": 0.49, "valence_top_at": "near k = (0.1, 0, 0)", "conduction_bottom_at": "near k = (0.23, 0, 0)", "valence_spin_splitting_meV": 0, "valence_spin_splitting_coefficient_α_eV_Å": 0, "conduction_spin_splitting_meV": 0, "conduction_spin_splitting_coefficient_α_eV_Å": 0}, "ground_state": {"method": "r²SCAN+rVV10", "program": "dft", "energy_above_hull_meV_per_atom": 47, "magnetic_order": "none"}, "notes_on_the_results": {"notes": ["Without the coupling, neither edge is a threefold level that lies clear of the other bands, so no split-off energy is given."]}, "run_times": {"this_property": ["r²SCAN single point, 2 runs (16 atoms): 16 s (30 k-points) and 33 s (140 k-points) on 4 vCPUs (AMD EPYC).", "r²SCAN single point with band energies, 2 runs (16 atoms, 84 k-points): 15 s (bands at 108 k-points) and 17 s (bands at 38 k-points) on 16 vCPUs (AMD EPYC).", "r²SCAN single point with band energies (16 atoms, 84 k-points, bands at 20 k-points): 33 s on 4 vCPUs (AMD EPYC).", "r²SCAN+SOC single point with band energies (16 atoms, 48 k-points, with a search for the band edges over many further k-points): 22 s on 16 vCPUs (AMD EPYC).", "Together these used 20 vCPU-minutes."]}}